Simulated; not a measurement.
{"formula": "LiP", "space_group": "P2_1/c", "property": "relaxed structure and formation energy", "method": {"name": "r²SCAN", "program": "dft", "known_error": "On compounds other than oxides and halides in our tests, it missed measured formation enthalpies by 0.06 eV per atom and volumes by 1.6% on average. Its competing phases and elements may have used one too. Put on one zero, their energies agreed within 0.13 meV per atom in nine of ten, but about one magnetic run in fifty ended in another state."}, "notes": ["A learned potential took the relaxation's first steps, and DFT finished it. No distortion of lower symmetry was looked for, except any that an order of spins or orbitals brings, so the crystal may be unstable against one.", "The hull is built from a list of measured and predicted phases of these elements, in the same method. Most of those were relaxed by a learned potential and then loosely by DFT, which in a few left the potential's cell as it was.", "A label such as Li1 counts that element's sites, in the structure's order.", "The formation energy is relative to bcc Li and black P (measured enthalpies usually start from red P or else from white P, which lies higher).", "The gap in r²SCAN is typically 20 to 30% too narrow, by our tests."], "values": {"formation_energy_eV_per_atom": -0.612, "energy_above_hull_meV_per_atom": 0, "cohesive_energy_eV_per_atom": 3.09, "band_gap_eV": 1.1, "gap_is_direct": false, "least_direct_gap_eV": 1.36, "density_g_per_cm3": 2.01, "volume_Å3_per_atom": 15.66, "magnetic_order": "none", "dimensions_of_bonding": 3, "is_polar": false, "nearest_neighbours_Å": {"P–P": 2.21, "Li–P": 2.57}, "neighbours": {"Li1": "6 P at 2.57 to 2.80 Å", "Li2": "6 P at 2.57 to 2.79 Å and 1 Li at 2.79 Å", "P1": "2 P at 2.21 and 2.23 Å (107° apart) and 6 Li at 2.57 to 2.80 Å", "P2": "2 P at 2.21 and 2.23 Å (109° apart) and 6 Li at 2.57 to 2.74 Å"}, "lowest_mixture_of_other_formulas": [{"formula": "LiP2", "space_group": "P2_1/c", "share_of_atoms": 0.6, "formation_energy_eV_per_atom": -0.474, "structure_is_by_analogy": true}, {"formula": "Li3P", "space_group": "P6_3/mmc", "share_of_atoms": 0.4, "formation_energy_eV_per_atom": -0.799, "structure_is_from": "the Materials Project"}], "energy_above_that_mixture_meV_per_atom": -8}, "measured": ["Measured at an unlisted temperature: a = 5.582 Å, b = 4.940 Å, c = 10.255 Å and β = 118.15° (Zeitschrift für Kristallographie 155, 307, 1981; COD 9015447). The relaxed volume is 0.5% larger. In the measured cell, the relaxed fractional coordinates put every atom within 0.02 Å of its measured place.", "Measured: density 2.022 g/cm³ (LiAs type, single crystal, X-ray density, X-ray diffraction).", "Measured: volume 15.58 Å³/atom (diffraction)."], "structure": {"cell": {"a": 5.602, "b": 4.948, "c": 10.236, "beta": 117.98}, "sites": [["Li", "4e", 0.2159, 0.1132, 0.329], ["Li", "4e", 0.2266, 0.6587, 0.5308], ["P", "4e", 0.3059, 0.157, 0.6127], ["P", "4e", 0.3167, 0.6057, 0.2923]], "relaxed_in": "r²SCAN", "before_relaxation": {"source": "a measured one from the Crystallography Open Database", "space_group": "P2_1/c", "cell": {"a": 5.582, "b": 4.94, "c": 10.255, "beta": 118.15}, "sites": [["Li", "4e", 0.2151, 0.1124, 0.3299], ["Li", "4e", 0.2257, 0.6597, 0.5293], ["P", "4e", 0.305, 0.1565, 0.6125], ["P", "4e", 0.3165, 0.6048, 0.292]]}}, "notes_on_the_results": {"notes": ["Through its 6 P, each Li shares edges with 11 Li, and corners with 8 Li (Li–P–Li 123 to 162°).", "Another structure of this formula, one built by analogy with a form of NaP, in space group P2_12_12_1, lies 7 meV per atom above the crystal.", "The relaxed crystal is itself among the listed phases, one from the Materials Project, and the Materials Project or the COD lists a sample in its space group.", "No moments survive from a start with parallel spins.", "The band gap is indirect, from a point near k = (0.45, 0.38, 0.03) to Γ. The least direct gap lies at Γ. Here k is in the reciprocal axes of the conventional cell."]}, "run_times": {"relaxation_and_ground_state": ["r²SCAN single point (16 atoms, 36 k-points, spin-polarised): 13 s on 4 vCPUs (AMD EPYC).", "r²SCAN single point (16 atoms, 150 k-points): 10 s on 16 vCPUs (AMD EPYC).", "r²SCAN relaxation (16 atoms, 36 k-points, 7 steps): 6 s on 16 vCPUs (AMD EPYC).", "r²SCAN single point with band energies (16 atoms, 36 k-points, bands at 92 k-points): 8 s on 16 vCPUs (AMD EPYC).", "r²SCAN single point with band energies, 2 runs (16 atoms, 36 k-points): 8 s (bands at 15 k-points) and 19 s (bands at 35 k-points) on 4 vCPUs (AMD EPYC).", "Together these used 9.1 vCPU-minutes."]}}